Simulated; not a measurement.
{"formula": "PdTe", "space_group": "R-3m", "property": "plasma frequency and Fermi velocity", "method": {"name": "r²SCAN+rVV10", "program": "The DFT code and BoltzTraP2 26.3.1", "known_error": "In our tests on 28 metals, its plasma frequencies missed the measured ones by 13% in the median and were mostly too high, most of all in the magnets Fe and FeSn, at 1.7 and 2.6 times the measured."}, "notes": ["BoltzTraP2 interpolated the bands from 264 irreducible k-points. The sums over the Fermi surface are at 300 K, without spin–orbit coupling. The plasma frequency is Drude's, unscreened. All electrons are taken to have one mean free path λ, which isn't calculated. Correlations that make electrons heavier are left out."], "structure": {"cell": {"a": 4.005, "c": 19.559}, "sites": [["Pd", "6c", 0, 0, 0.1314], ["Te", "6c", 0, 0, 0.4026]], "relaxed_in": "r²SCAN+rVV10", "starting_structure": "a calculated one from the Alexandria database"}, "values": {"plasma_frequency_eV": 6.3, "rms_fermi_velocity_1e5_m_per_s": 8.45, "resistivity_times_mean_free_path_1e-16_ohm_m2": 10.8, "lowest_plasma_frequency_eV": 5.19, "highest_plasma_frequency_eV": 6.79, "resistivity_times_mean_free_path_along_best_axis_1e-16_ohm_m2": 9.39, "resistivity_times_mean_free_path_along_worst_axis_1e-16_ohm_m2": 15.3}, "ground_state": {"method": "r²SCAN+rVV10", "program": "dft", "energy_above_hull_meV_per_atom": 72, "magnetic_order": "none"}, "notes_on_the_results": {"notes": ["The plasma frequency is 6.79 eV in the ab plane and 5.19 along c, with a root mean square of 6.30. On their own k-mesh, these sums have 0.48 states per eV and atom at the Fermi level.", "The resistivity times λ is 9.39 × 10⁻¹⁶ Ω m² in the ab plane and 15.3 along c, with a harmonic mean of 10.8.", "The remaining notes are on the crystal's structure and ground state.", "Another structure of this formula, a measured one (COD 1538227) in space group P6_3/mmc, lies 58 meV per atom below the crystal."]}, "run_times": {"this_property": ["r²SCAN+rVV10 single point with band energies, 3 runs (4 atoms, 500 k-points): from 12 s (bands at 98 k-points) to 14 s (bands at 320 k-points) on 4 vCPUs (AMD EPYC), summing to 40 s.", "BoltzTraP2, band interpolation and Boltzmann transport, 2 runs (4 atoms, 5 bands): 9 s (98 irreducible k-points) and 9 s (264 irreducible k-points) on 4 vCPUs (AMD EPYC).", "Together these used 3.9 vCPU-minutes."]}}